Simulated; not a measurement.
{"material": "amorphous Sb₃₈Ge₂₅Te₃₇", "nominal_atomic_percent": {"Ge": 25.0, "Sb": 38.0, "Te": 37.0}, "how_its_cells_were_made": "A learned potential (a NEP) cooled 6 melts of about 100 atoms (starting temperature 1200 K) at 0.7 K/ps, under 0.3 GPa, and another, PET-MAD, annealed them. VASP, in r²SCAN+rVV10 without spin, then relaxed each glass's atoms and volume at 0 K. The melts were cooled under a load, which was chosen to bring six trial glasses near their measured densities. So fast a quench leaves more disorder than a real glass has, and the composition may really crystallise or unmix.", "cell": "Number 6 of 6. One cell's values scatter about the glass's.", "atoms_in_the_cell": {"Ge": 25, "Sb": 38, "Te": 37}, "structure": {"method": "A learned potential's quench, last relaxed in r²SCAN+rVV10 by our DFT code.", "cubic_cell_side_angstrom": 14.782, "positions_angstrom": {"Ge": [[4.59, 3.87, 7.44], [13.58, 1.84, 6.8], [13.74, 3.94, 0.46], [5.48, 0.04, 7.91], [1.68, 14.45, 7.34], [14.23, 2.27, 4.46], [11.96, 5.3, 12.12], [12.7, 6.97, 10.24], [4.98, 6.12, 8.48], [11.65, 14.0, 8.63], [5.43, 0.68, 5.51], [5.56, 0.95, 14.27], [7.68, 13.77, 8.38], [14.58, 11.81, 0.74], [1.09, 11.78, 4.8], [14.37, 1.53, 0.88], [9.94, 10.44, 4.24], [1.03, 5.49, 12.72], [3.98, 11.12, 7.84], [12.74, 14.34, 6.44], [8.67, 4.04, 13.74], [2.24, 3.53, 6.79], [5.84, 9.74, 8.83], [13.97, 0.3, 3.03], [14.71, 12.79, 6.76]], "Sb": [[2.07, 2.89, 4.22], [6.52, 6.68, 6.41], [12.72, 4.19, 3.38], [4.57, 11.81, 13.45], [5.0, 6.42, 14.29], [11.57, 13.39, 0.19], [14.25, 7.88, 0.67], [6.3, 3.25, 5.42], [14.18, 11.03, 8.73], [9.69, 6.51, 5.26], [7.0, 5.62, 1.5], [12.29, 5.53, 5.86], [12.47, 10.48, 12.11], [10.57, 8.96, 6.59], [6.47, 7.72, 12.11], [9.18, 0.14, 0.95], [7.39, 14.29, 4.1], [6.71, 8.1, 2.89], [4.28, 14.36, 12.0], [9.0, 8.91, 9.1], [6.28, 11.84, 2.9], [1.59, 9.32, 3.97], [3.48, 13.43, 9.07], [6.72, 5.4, 10.36], [11.73, 3.5, 7.82], [2.85, 0.22, 4.94], [1.4, 14.74, 12.52], [13.76, 8.15, 3.61], [1.25, 6.03, 6.92], [8.83, 6.71, 14.19], [10.49, 2.66, 0.41], [9.51, 0.66, 9.44], [11.65, 14.04, 3.97], [0.86, 1.91, 8.48], [2.74, 7.02, 9.69], [7.56, 11.72, 13.34], [4.83, 4.08, 3.07], [1.36, 13.54, 2.79]], "Te": [[10.13, 2.95, 3.2], [14.33, 4.99, 8.97], [14.73, 7.83, 11.9], [14.01, 3.57, 12.44], [10.37, 8.5, 11.71], [12.46, 11.34, 3.84], [2.05, 9.38, 7.7], [9.33, 2.04, 7.01], [10.09, 3.51, 11.56], [11.56, 6.04, 14.73], [13.9, 14.09, 9.97], [3.1, 4.63, 11.41], [0.84, 11.98, 13.03], [13.31, 8.63, 7.18], [5.32, 2.2, 9.34], [8.96, 6.12, 8.73], [8.64, 12.69, 6.22], [7.03, 11.88, 10.06], [4.44, 6.87, 4.39], [13.08, 0.55, 13.6], [12.39, 10.11, 0.21], [4.56, 13.2, 1.13], [6.2, 3.38, 13.2], [6.28, 1.6, 2.0], [10.74, 12.68, 12.38], [3.86, 8.83, 11.59], [8.55, 11.45, 1.2], [1.37, 5.3, 0.57], [3.81, 11.92, 5.32], [1.64, 9.8, 1.08], [7.04, 9.45, 6.38], [11.27, 11.45, 8.88], [0.65, 5.87, 4.09], [7.85, 14.65, 13.22], [10.2, 8.04, 2.92], [5.29, 9.04, 0.68], [2.12, 1.09, 0.21]]}}, "density": {"method": "The volume that VASP's r²SCAN+rVV10 gave after the learned potential's quench.", "known_error": "It was about 4% under the measured density in 32 chalcogenide glasses and films.", "g_per_cm3": 5.74}, "thermal_conductivity": {"method": "Calculated by the harmonic theory of Allen and Feldman, in r²SCAN+rVV10 without spin, by our plane-wave PAW DFT code. That relaxed the cell's atoms again at its volume, to 0.003 eV/Å, and found its force constants by perturbation theory, at 300 eV and Γ. They were interpolated to 4×4×4 wavevectors. The long-ranged forces of the Born charges are left out in this cell, where the filled and empty levels at that k-point, which may be a defect's, lie within 0.5 eV, and the levels there are smeared by 0.05 eV. A mode's diffusivity sums its couplings to the others by the heat flux, and we gave that sum's delta function a Gaussian's standard deviation of 0.3 meV, which is four spacings of the lower half of the modes. The modes have Bose–Einstein statistics, and the structure is frozen at every temperature. Anharmonicity, the long free paths of sound waves, any electrons' heat and a film's interfaces are left out.", "known_error": "It usually reads low, and it failed its check on changes. For about 35 chalcogenide glasses and films at room temperature, it gave a median of about 0.75 of the measured value, and 0.6 to 1.15 for eight in ten. Most bulk selenides read about 0.7, as did Ge₂Sb₂Te₅, the best-measured film, while one laboratory's films and two Te-rich glasses mostly read high. It followed the changes among bulk Ge–Ga–Se glasses, but among like tellurides it did worse than assuming none. Other temperatures are unchecked, and many such glasses soften or crystallise below 600 K.", "at_300_k_w_per_m_k": 0.148, "along_x_y_and_z_at_300_k_w_per_m_k": [0.15, 0.151, 0.141], "by_temperature_w_per_m_k": {"100 K": 0.138, "150 K": 0.144, "200 K": 0.146, "250 K": 0.147, "300 K": 0.148, "400 K": 0.148, "500 K": 0.148, "600 K": 0.148}}, "run_times": ["r²SCAN+rVV10 relaxation, perturbation theory and Allen–Feldman sums in our DFT code (100 atoms): 2,899 s on 16 vCPUs (AMD EPYC)."]}